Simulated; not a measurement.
{"formula": "CaTe2", "space_group": "Pa-3", "property": "point defect", "of": {"defect": "N on Te's site"}, "method": {"name": "HSE06 supercell at one k-point, with the atoms held where r²SCAN+rVV10 left them after a search in PBEsol, and corrected for its size", "program": "VASP 6.6.1, with our DFT code for the band gap and the permittivities, and pydefect 0.10.1 for the correction"}, "notes": ["Charges from +1 to −1 were calculated, in a supercell of 48 atoms whose images lie 13.0 Å apart. There, at one mean-value k-point, away from Γ, VASP relaxed ten defect structures with PBEsol, and then, with r²SCAN+rVV10, the best at each charge that the defect held. A relaxation stops, often at its first step in the second functional, once it is predicted to gain under 4 meV more in the first or 8 meV in the second, and that gain is counted. One that runs out of steps may have up to 50 meV left. The size correction (after Kumagai and Oba) uses a static permittivity of 8.9.", "Each charge's spin was chosen at a k-point that splits degenerate levels, and in PBEsol unless another came close there, so a higher one may be the true one. Only the nearest neighbours are listed, so longer bonds may be left out.", "The remaining notes are on the crystal's structure and ground state.", "The gap in r²SCAN+rVV10 is typically 20 to 30% too narrow, by our tests.", "With spin–orbit coupling a gap in r²SCAN+rVV10 is usually too narrow, so it needn't be nearer the real one than the gap without."], "caution": "Some of these results are doubtful; see the notes after them.", "structure": {"cell": {"a": 7.522}, "sites": [["Ca", "4a", 0, 0, 0], ["Te", "8c", 0.3937, 0.3937, 0.3937]], "relaxed_in": "r²SCAN+rVV10", "starting_structure": "a guess, made by putting other elements into another crystal's structure, and relaxing or resizing it with learned potentials"}, "values": {"host_band_gap_eV": 2.59, "stable_charges": [1, 0, -1], "transition_levels": [{"charges": "+1/0", "above_valence_band_eV": 0.45, "below_conduction_band_eV": 2.14}, {"charges": "0/-1", "above_valence_band_eV": 0.86, "below_conduction_band_eV": 1.73}]}, "ground_state": {"method": "r²SCAN+rVV10", "program": "our DFT code", "energy_above_hull_meV_per_atom": 86, "magnetic_order": "none"}, "notes_on_the_results": {"notes": ["VASP then ran HSE06 on three of the defect's structures and on the perfect cell, with the atoms held. Those are the states that were stable in r²SCAN or might become so, and the hybrid hasn't tested any other charge. The valence-band top is the perfect cell's highest level, moved by r²SCAN's step from its k-point to the true top, and the gap of 2.6 eV is HSE06's by our DFT code. These values leave out spin–orbit coupling, which narrows the ground state's gap by 0.12 eV.", "As the Fermi level rises through the gap, the defect's charge goes from +1 to 0, then −1. (+1/0) lies 0.45 eV above the valence-band top and 2.14 eV below the conduction-band bottom. (0/−1) lies 0.86 eV above the valence-band top and 1.73 eV below the conduction-band bottom.", "Counting from the valence-band top, the study from r²SCAN+rVV10's energies, in the same gap, has (+1/0) at 0.48 eV; (0/−1) at 0.85 eV.", "At a charge of −1, it has 1 Te at 2.11 Å and 3 Ca at 2.32 Å, where Te had 1 Te at 2.77 Å and 3 Ca at 3.17 Å, and 3 Ca atoms have moved 0.9 Å towards the defect's site. At a charge of 0, with one unpaired electron and 84% of the atoms' spin on one N and one Te, it has 1 Te at 2.04 Å and 3 Ca at 2.41 Å, where Te had 1 Te at 2.77 Å and 3 Ca at 3.17 Å, and 3 Ca atoms have moved 0.7 to 0.8 Å towards the defect's site. At a charge of +1, with two unpaired electrons and 82% of the atoms' spin on one Te and one N, it has 1 Te at 1.95 Å and 3 Ca at 2.53 Å, where Te had 1 Te at 2.77 Å and 3 Ca at 3.17 Å, and one Te atom has moved 0.9 Å towards the defect's site.", "At a charge of +1, HSE06 leaves a force of 0.8 eV/Å, net of any in the perfect cell, on an atom, so that state might gain up to some tenths of an eV by relaxing.", "HSE06 often makes so wide a gap too narrow, by a few tenths of an eV or, in the widest, by over 2 eV, so levels may lie further from one edge or both than is given, and one just inside the true gap may be missed.", "The remaining notes are on the crystal's structure and ground state.", "Another structure of this formula, one built by analogy with a form of BaTe₂, in space group I4/mcm, lies 40 meV per atom below the crystal."], "on_the_method": {"known_error": "Only two deep acceptors' levels were checked, which were 0.06 and 0.13 eV deeper than measured."}}, "run_times": {"this_property": ["Our DFT code, r²SCAN single point, 2 runs (12 atoms): 3 s (3×3×3 k-mesh) and 4 s (5×5×5 k-mesh) on 4 vCPUs (AMD EPYC).", "Our DFT code, r²SCAN single point with band energies, 4 runs (12 atoms): from 5 s (3×3×3 k-mesh, bands at 17 k-points) to 7 s (54 k-points, bands at 4 k-points) on 4 vCPUs, summing to 25 s.", "Our DFT code, HSE06 single point with band energies (12 atoms, 3×3×3 k-mesh, bands at 3 k-points): 71 s on 16 vCPUs (Intel Xeon).", "Our DFT code, r²SCAN DFPT Γ-point phonons, permittivity and Born charges with their ground state (12 atoms, 32 k-points, further k-points of its own for the field's response): 58 s on 16 vCPUs (Intel Xeon).", "pydefect, finite-size charge corrections, 11 runs: 2 to 3 s each on 4 vCPUs (AMD EPYC), summing to 23 s.", "Its runs, timed or not, include those on the perfect crystal, and the semilocal search for the defect's structures."]}}